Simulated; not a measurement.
{"formula": "CsOs2O6", "space_group": "Fd-3m", "property": "the elastic constants, and the bulk, shear and Young's moduli, in a hybrid", "method": {"name": "small strains in a hybrid, starting from the crystal as relaxed in r²SCANh", "program": "dft", "run_in": "r²SCANh", "in_general": "The crystal is strained slightly along each independent direction, in the hybrid that relaxed it and its own magnetic order. Each cell's atoms are relaxed on a coarse k-mesh, and r²SCAN's change of stress on a fine one corrects for that, except in a magnetic or correlated insulator, or where a strain nearly closes r²SCAN's gap. The moduli are Hill's means at 0 K. The DFT code relaxes the crystal and each strained cell's atoms, and gives the stresses. Our own scripts combine them and fit the constants.", "caveats": ["Those differ slightly, which adds to the error of any difference between the runs, and can by itself fail a check."]}, "caution": "Some of these results are doubtful; see the notes after them.", "structure": {"origin_choice": 2, "cell": {"a": 10.136}, "sites": [["Cs", "8a", 0.125, 0.125, 0.125], ["Os", "16d", 0.5, 0.5, 0.5], ["O", "48f", 0.4354, 0.125, 0.125]], "relaxed_in": "r²SCANh", "starting_structure": "a calculated one from the Materials Project"}, "values": {"bulk_modulus_in_GPa": null, "shear_modulus_in_GPa": null, "Young's_modulus_in_GPa": null}, "notes_on_the_results": {"notes": ["There are no reliable elastic constants in r²SCANh. A strained cell lies 5.3 meV per atom lower than it would if its stress were linear in the strain, so the stresses give no reliable elastic constants. That can happen where a strain lets an open shell's orbitals or spins settle into another state, or where the crystal is near an instability.", "A linear fit to the stresses all the same gives, in GPa, C₁₁ = 240, C₁₂ = 101, C₄₄ = 90.1 (atoms relaxed under strains of about 2%, averaged over magnetic domains). Hill's mean of those gives a bulk modulus of 148 GPa and a shear modulus of 81.1 GPa. These numbers may be far off, and don't count as results."], "on_the_method": {"caveats": ["Its ground state is ferrimagnetic by opposed spins, unequal in size or number, on sites that are all alike in the starting structure."]}}, "run_times": {"this_calculation": ["r²SCAN relaxation in a fixed cell for the elastic constants, 10 runs (36 atoms, 384 k-points, spin-polarised): from 11 min (6 steps) to 72 min (11 steps) on 16 vCPUs, summing to 5.3 h.", "r²SCANh relaxation in a fixed cell for the elastic constants, 5 runs (36 atoms, 8 k-points, spin-polarised): from 20 min (8 steps) to 53 min (9 steps) on 16 vCPUs, summing to 2.4 h.", "r²SCAN single point for the elastic constants, 14 runs (36 atoms, spin-polarised): from 17 s (8 k-points) to 71 s (18 k-points) on 4 vCPUs, summing to 6.9 min.", "r²SCAN single point for the elastic constants, 4 runs (36 atoms, 18 k-points, spin-polarised): 19 to 22 s each on 16 vCPUs (AMD EPYC), summing to 82 s.", "r²SCAN single point for the elastic constants, 10 runs (36 atoms, 384 k-points, spin-polarised): 4.4 to 12 min each on 16 vCPUs, summing to 76 min.", "r²SCANh single point for the elastic constants, 4 runs (36 atoms, 18 k-points, spin-polarised): 3.5 to 9.6 min each on 32 vCPUs, summing to 26 min.", "Together these used 159 vCPU-hours."]}}